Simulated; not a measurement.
{"formula": "K2WO4", "space_group": "C2/m", "property": "relaxed structure and ground state", "method": {"name": "rVV10", "program": "VASP 6.6.1", "in_general": "The crystal is relaxed with density functional theory in VASP, a plane-wave PAW code, using rVV10, a nonlocal van der Waals functional, with spin. DFT starts from a learned potential's guess (PET-MAD or PET-OMat) where that lies near the starting structure, and from the starting structure too where the guess goes far. A few collinear magnetic orders are tried wherever a moment survives, and the relaxation keeps the starting symmetry unless such an order lowers it. All this is at 0 K, for perfectly ordered crystals, without zero-point energy, spin–orbit coupling or a Hubbard U. VASP gives the energies, forces and stresses, and our own optimiser moves the atoms and the cell, with the stress corrected for the finite cutoff."}, "structure": {"cell": {"a": 12.363, "b": 6.081, "c": 7.526, "beta": 115.63}, "sites": [["K", "4i", 0.0077, 0, 0.2347], ["K", "4i", 0.3449, 0, 0.2533], ["W", "4i", 0.3242, 0, 0.7736], ["O", "4i", 0.1649, 0, 0.6133], ["O", "4i", 0.4144, 0, 0.6377], ["O", "8j", 0.1422, 0.2581, 0.0727]], "relaxed_in": "rVV10", "starting_structure": "a measured one from the Crystallography Open Database", "before_relaxation": {"space_group": "C2/m", "cell": {"a": 12.39, "b": 6.105, "c": 7.56, "beta": 115.96}, "sites": [["K", "4i", 0.01, 0, 0.235], ["K", "4i", 0.346, 0, 0.259], ["W", "4i", 0.3245, 0, 0.7725], ["O", "4i", 0.164, 0, 0.623], ["O", "4i", 0.416, 0, 0.649], ["O", "8j", 0.141, 0.261, 0.074]]}}, "values": {"volume_Å3_per_atom": 18.22, "density_g_per_cm3": 4.25, "formation_energy_eV_per_atom": -2.37, "band_gap_eV": 4.28, "least_direct_gap_eV": 4.49, "magnetic_order": "none"}, "measured": ["Measured at an unlisted temperature: a = 12.390 Å, b = 6.105 Å, c = 7.560 Å and β = 115.96° (Koster et al., Acta Crystallographica B 25, 1704, 1969; COD 2107025). The relaxed volume is 0.8% smaller. In the measured cell, the relaxed fractional coordinates put every atom within 0.08 Å of its measured place."], "notes_on_the_results": {"notes": ["Relaxed K₂WO₄: space group C2/m, 14 atoms in the primitive cell, 18.22 Å³ per atom, 4.25 g/cm³", "Neighbours: K1 has 8 O at 2.66 to 3.21 Å. K2 has 8 O at 2.64 to 3.22 Å. W has 4 O at 1.81 Å [WO₄ tetrahedron]. O1 has 1 W at 1.81 Å and 4 K (1 at 2.66, 1 at 2.82 and 2 at 3.22 Å). O2 has 1 W at 1.81 Å and 4 K (1 at 2.64, 1 at 2.72 and 2 at 3.21 Å). O3 has 1 W at 1.81 Å and 4 K at 2.75 to 2.92 Å. The shortest K–K distance is 3.45 Å and K–W 3.51 Å.", "Formation energy: −2.370 eV per atom, from bcc K (space group Im-3m), bcc W (space group Im-3m) and O₂ molecules.", "Magnetism: no moments survive from a start with parallel spins.", "Band gap (rVV10): 4.28 eV, indirect, from the zone-boundary point k = (1, 0, −0.5) to Γ. The least direct gap is 4.49 eV, at Γ. Here k is in the reciprocal axes of the conventional cell."]}, "run_times": {"this_calculation": ["VASP, rVV10 single point, 2 runs (14 atoms): 76 s (72 k-points) and 1.9 min (3×3×3 k-mesh, spin-polarised, light settings) on 16 vCPUs (AMD EPYC).", "The learned potential PET-OMat, finite-difference Hessian to precondition DFT's relaxation (14 atoms): 13 s on 4 vCPUs (AMD EPYC).", "VASP, rVV10 relaxation (14 atoms, 3×3×3 k-mesh, 4 steps): 4.5 min on 16 vCPUs (AMD EPYC).", "VASP, rVV10 single point with band energies (14 atoms, 36 k-points, bands at 99 k-points): 2.5 min on 16 vCPUs (AMD EPYC).", "Together these used 2.7 vCPU-hours."]}}